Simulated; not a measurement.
{"formula": "ZrSn2O6", "space_group": "P-31m", "property": "lattice thermal conductivity", "of": {"temperature_K": 600}, "method": {"name": "the phonons' Boltzmann equation with three-phonon, four-phonon and isotope scattering, and wave-like tunnelling between branches, on forces from r²SCAN", "program": "The DFT code, phono3py 4.13 and FourPhonon 1.3, with our own scripts for the force constants", "known_error": "In our test of r²SCAN near 300 K on 44 crystals that are bonded in three dimensions, it lay typically 13% above single crystals' measured values and 50% above polycrystals', and one in ten was off by a factor of 2."}, "notes": ["The crystal is taken as perfectly ordered, and any mixing of its elements on one kind of site, as in a solid solution, would usually lower the conductivity, and greatly if their masses differ widely.", "The conductivity is a mean over directions, for the perfect lattice as it is at 0 K, whether or not that survives to this temperature.", "The force constants were fitted to the forces in 100 randomly displaced supercells, with Born charges found by perturbation theory with r²SCAN.", "The strongest bonds set the cubic forces' share, which says little of a loosely held atom.", "The carriers' medians are weighted by the heat that each mode carries, and that of the free path needn't be the product of the other two. These medians follow whichever modes still carry the heat, so more scattering can raise them.", "Branches are counted from the lowest at each wavevector.", "The phonons' mesh has 1,331 wavevectors, and a listed mode's share of the heat is that of all its equivalent wavevectors together. The modes nearest Γ also stand for the longer waves that the mesh misses, so their shares, and those of the lowest frequencies, depend on the mesh.", "Tunnelling between branches is in the conductivity, and is left out of the shares of the heat and of the medians.", "The grains' walls are taken to scatter every phonon. The values by axis within one grain have the bulk crystal's tunnelling.", "Wavevectors q are in the reciprocal axes of the conventional cell.", "The values leave out spin–orbit coupling.", "The remaining notes are on the crystal's structure and ground state.", "The gap in r²SCAN is typically 20 to 30% too narrow, by our tests."], "values": {"conductivity_W_per_m_K": 7.8, "conductivity_by_axis_W_per_m_K": {"a": 8.1, "b": 8.1, "c": 7.2}, "isotopically_pure_conductivity_W_per_m_K": 7.9, "conductivity_in_100_nm_grains_W_per_m_K": 5.5, "conductivity_by_axis_within_one_100_nm_grain_W_per_m_K": {"a": 5.7, "b": 5.7, "c": 5.2}, "frequency_below_which_heat_is_carried_in_100_nm_grains_cm-1": {"50%": 101, "90%": 285}, "percent_of_heat_by_the_lowest_three_branches_in_100_nm_grains": 61, "lattice_thermal_diffusivity_mm2_per_s": 2.5, "isochoric_heat_capacity_MJ_per_m3_K": 3.14, "heat_carriers": {"median_free_path_nm": 30, "median_speed_km_per_s": 3.3, "median_lifetime_ps": 7.5, "percent_of_heat_capacity_that_carries_half_the_heat": 0.99}, "frequency_below_which_heat_is_carried_cm-1": {"50%": 85, "90%": 238}, "percent_of_heat_by_frequency_cm-1": {"0 to 50": 26, "50 to 100": 37, "100 to 150": 16, "150 to 200": 8, "200 to 250": 5, "250 to 300": 2, "300 to 350": 1, "350 to 400": 1, "over 400": 4}, "percent_of_heat_by_branch": {"1": 32, "2": 18, "3": 21, "4": 9, "5": 4, "6": 3, "7 to 27": 13}, "modes_that_carry_the_most_heat": [{"branch": 1, "at": "q = (1/11, 0, 1/11)", "equivalent_wavevectors": 12, "frequency_cm-1": 31, "speed_km_per_s": 3.3, "lifetime_ps": 76, "percent_of_heat": 5.8}, {"branch": 3, "at": "q = (1/11, 0, 0)", "equivalent_wavevectors": 6, "frequency_cm-1": 49, "speed_km_per_s": 7.3, "lifetime_ps": 26, "percent_of_heat": 5.6}, {"branch": 1, "at": "q = (1/11, 0, 0)", "equivalent_wavevectors": 6, "frequency_cm-1": 26, "speed_km_per_s": 3.8, "lifetime_ps": 64, "percent_of_heat": 3.8}, {"branch": 3, "at": "q = (1/11, 0, 1/11)", "equivalent_wavevectors": 12, "frequency_cm-1": 69, "speed_km_per_s": 7.0, "lifetime_ps": 9.7, "percent_of_heat": 3.5}, {"branch": 2, "at": "q = (1/11, 0, 1/11)", "equivalent_wavevectors": 12, "frequency_cm-1": 39, "speed_km_per_s": 4.1, "lifetime_ps": 21, "percent_of_heat": 2.6}, {"branch": 2, "at": "q = (1/11, 0, 0)", "equivalent_wavevectors": 6, "frequency_cm-1": 30, "speed_km_per_s": 4.5, "lifetime_ps": 27, "percent_of_heat": 2.2}, {"branch": 3, "at": "q = (0, 0, 1/11)", "equivalent_wavevectors": 2, "frequency_cm-1": 40, "speed_km_per_s": 6.0, "lifetime_ps": 37, "percent_of_heat": 2.0}, {"branch": 1, "at": "q = (1/11, 0, 2/11)", "equivalent_wavevectors": 12, "frequency_cm-1": 51, "speed_km_per_s": 3.9, "lifetime_ps": 20, "percent_of_heat": 1.7}], "heat_capacity_weighted_anharmonic_linewidth_percent_of_frequency": 2.6, "cubic_forces_at_classical_thermal_displacements_percent_of_harmonic": 19, "four_phonon_percent_of_heat_carrying_phonons_scattering": 5, "tunnelling_percent_of_conductivity": 6}, "structure": {"cell": {"a": 5.266, "c": 4.579}, "sites": [["Zr", "1a", 0, 0, 0], ["Sn", "2d", "1/3", "2/3", 0.5], ["O", "6k", 0.3358, 0, 0.2594]], "relaxed_in": "r²SCAN", "starting_structure": "a calculated one from the Alexandria database"}, "ground_state": {"method": "r²SCAN", "program": "dft", "energy_above_hull_meV_per_atom": 99, "magnetic_order": "none"}, "notes_on_the_results": {"notes": ["The conductivity would be 5% higher without four-phonon scattering, and 1% higher in the relaxation-time approximation.", "Our own correction for the longest sound waves, which phono3py's mesh samples poorly, gives 11% of the conductivity.", "Tunnelling isn't calculated again for the mean values without four-phonon scattering, with one isotope of each element and in grains, but is held at 0.49 W/(m K).", "By the fitted force constants, the lowest optical mode at Γ is 106 cm⁻¹, moving the atoms mostly along c, with 94% of its kinetic energy on Sn; and the lowest mode of the waves that double the cell, at L, is 70 cm⁻¹, with 59% of its kinetic energy on Sn and 32% on Zr.", "A separate calculation of its harmonic spectrum, by frozen waves, found no imaginary mode at its own wavevectors."]}, "run_times": {"this_property": ["Drawing of randomly displaced supercells: 1 s on 4 vCPUs (AMD EPYC).", "r²SCAN single point, 104 runs: from 6 s (27 atoms, 12 k-points) to 31 s (36 atoms, 12 k-points) on 4 vCPUs, summing to 26 min.", "r²SCAN DFPT permittivity and Born charges with their ground state (9 atoms, 96 k-points, further k-points of its own for the field's response): 19 s on 4 vCPUs (Intel Xeon 6975P-C).", "phono3py and FourPhonon, phonon Boltzmann transport with three-phonon scattering and randomly sampled four-phonon processes, after a fit of force constants to given forces (9 atoms, 1,331 three-phonon q-points): 3.9 min on 16 vCPUs (Intel Xeon).", "Together these used 2.8 vCPU-hours."]}}